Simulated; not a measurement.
{"formula": "BaGa2O(BO3)2", "space_group": "R32", "property": "refractive index and optical absorption", "method": {"name": "r²SCAN by independent particles, moved to HSE06's gap, without excitons, local fields, phonons or spin–orbit coupling", "program": "dft", "known_error": "In our tests on 54 crystals with direct gaps over 1.2 eV, it missed the refractive index measured below the gap by 3% on average, while Abbe numbers were about a quarter too high, and absorption near the edge was often only half the measured."}, "notes": ["The remaining notes are on the crystal's structure and ground state.", "The gap in r²SCAN is typically 20 to 30% too narrow, by our tests."], "structure": {"cell": {"a": 5.034, "c": 25.68}, "sites": [["Ba", "3a", 0, 0, 0], ["Ga", "6c", 0, 0, 0.4321], ["B", "6c", 0, 0, 0.263], ["O", "3b", 0, 0, 0.5], ["O", "18f", 0.0357, 0.4297, 0.9327]], "relaxed_in": "r²SCAN", "starting_structure": "a calculated one from the Alexandria database"}, "values": {"refractive_index_at_long_wavelengths": 1.58, "electronic_permittivity": 2.49, "refractive_index_at_589_nm": 1.59, "refractive_index_at_589_nm_by_polarisation": {"across c": 1.6, "along c": 1.58}, "birefringence_at_long_wavelengths": 0.017, "birefringence_at_589_nm": 0.018, "abbe_number": 59, "onset_of_direct_absorption_at_1_per_μm_eV": 5.84, "onset_above_band_gap_eV": 0.11, "onset_of_direct_absorption_at_10_per_μm_eV": 7.41, "direct_absorption_at_589_nm_per_μm": 0, "efficiency_of_an_ideal_solar_cell_0.5_μm_thick_by_direct_absorption_percent": 0.0}, "ground_state": {"method": "r²SCAN", "program": "dft", "energy_above_hull_meV_per_atom": 55, "magnetic_order": "none"}, "notes_on_the_results": {"notes": ["Every transition is moved up by 1.17 eV, which makes the least direct gap 5.77 eV, as in HSE06. The band gap in HSE06 is 5.72 eV, and without phonons nothing is absorbed between the two.", "The transition across r²SCAN's least direct gap, at Γ, is weak: its Kane energy 2|p|²/m is 0.92 eV, as a mean over polarisations (1.4 across c and 0.00 along c). That is summed over the 2 transitions within about 0.03 eV of the lowest. The first transition at that point whose mean Kane energy is 1 eV or more lies 0.93 eV higher.", "Some polarisation reaches 1 per μm at 5.81 eV, and at 7.16 eV all of them do, a spread of 1.35 eV. By axis, it is first reached at 5.81 eV across c and 7.16 eV along c.", "Up to 13 eV, the mean ε₂, smoothed by 0.1 eV, has peaks of 3.1 at 10.0 eV, 2.8 at 10.5 eV and 2.7 at 11.9 eV.", "The onsets share the error of HSE06's gap. In our tests on crystals other than halides to which it gave 4 to 6 eV, HSE06 missed 14 measured band gaps by 0.4 eV on average, nearly always too narrow, and 28 edges of absorption by as much, either way.", "The remaining notes are on the crystal's structure and ground state.", "The crystal lies 55 meV per atom above another structure of this formula, a measured one (COD 6000028) in space group Cmcm."]}, "run_times": {"this_property": ["HSE06 single point (12 atoms, 32 k-points): 7 s on 16 vCPUs (AMD EPYC).", "r²SCAN single point with independent-particle optics (12 atoms, 108 k-points, 87 bands, k·p interpolation between the k-points): 36 s on 4 vCPUs (AMD EPYC).", "r²SCAN single point with independent-particle optics (12 atoms, 108 k-points, 1 k-point for the optics, 30 empty bands): 18 s on 4 vCPUs (AMD EPYC).", "Together these used 5.5 vCPU-minutes."]}}